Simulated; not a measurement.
{"formula": "LuZnSn2", "space_group": "P4/nmm", "property": "electric field gradients and quadrupole couplings", "method": {"name": "r²SCAN", "program": "dft", "known_error": "In our tests on 74 crystals, 83 quadrupole couplings of various elements lay typically 10% from the measured ones, and within 25% four times in five, though small ones can be far off."}, "notes": ["The gradients are for atoms at rest. Vzz is the tensor's principal value of largest size. A coupling is the size of eQVzz/h, for the isotope's tabulated quadrupole moment Q (Stone, IAEA, INDC(NDS)-0833, 2021). A site's number counts its element's sites in the structure's order.", "Spin–orbit coupling is left out, which can move the gradients at and beside Lu and Sn. In our tests it moved some heavy elements' by next to nothing, and Bi's in Bi₂Se₃ by over half.", "The remaining notes are on the crystal's structure and ground state.", "r²SCAN puts grey tin, the reference for Sn, about 0.1 eV per atom too far below white tin, the metal (against the real difference in Mehl et al., arXiv:2010.07168). So a metal's formation energy can be about 0.1 eV too high for each Sn atom, as our fit to measured intermetallics also finds, with a wide scatter. That changes its energy above the hull only where elemental Sn is a competing phase."], "caution": "Some of these results are doubtful; see the notes after them.", "structure": {"origin_choice": 2, "cell": {"a": 4.287, "c": 9.691}, "sites": [["Lu", "2c", 0.25, 0.25, 0.25], ["Zn", "2a", 0.75, 0.25, 0], ["Sn", "2b", 0.75, 0.25, 0.5], ["Sn", "2c", 0.25, 0.25, 0.8156]], "relaxed_in": "r²SCAN", "starting_structure": "a calculated one from the Materials Project"}, "values": {"sites": {"Lu": {"Vzz_1e21_V_per_m2": null}, "Zn": {"Vzz_1e21_V_per_m2": -1.55, "asymmetry": 0.0, "Vzz_axis": "along c", "isotope": "67Zn", "quadrupole_coupling_size_MHz": 4.56, "highest_NQR_line_MHz": 1.37}, "Sn1": {"Vzz_1e21_V_per_m2": -14.7, "asymmetry": 0.0}, "Sn2": {"Vzz_1e21_V_per_m2": 17.8, "asymmetry": 0.0}}}, "ground_state": {"method": "r²SCAN", "program": "dft", "energy_above_hull_meV_per_atom": 33, "magnetic_order": "none"}, "notes_on_the_results": {"notes": ["In 10²¹ V/m², Vzz comes out as +0.11 (asymmetry 0.00) at Lu. That isn't given as a value, since it changes much with the k-points.", "At Sn1 and Sn2, a coarser mesh of k-points may change the gradient by up to a quarter, or by 0.04 × 10²¹ V/m² where it is small."]}, "run_times": {"this_property": ["r²SCAN single point with electric field gradients (8 atoms, 2,250 k-points): 16 s on 16 vCPUs (AMD EPYC).", "r²SCAN single point with electric field gradients (8 atoms, 1,024 k-points): 32 s on 4 vCPUs (AMD EPYC).", "Together these used 6.4 vCPU-minutes."]}}